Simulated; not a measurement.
{"formula": "LaPdPtZn", "space_group": "R3m", "property": "electric field gradients and quadrupole couplings", "method": {"name": "r²SCAN", "program": "our DFT code", "known_error": "These runs use's own PAW data, which differ from the ground state's."}, "notes": ["The gradients are for atoms at rest. Vzz is the tensor's principal value of largest size. A coupling is the size of eQVzz/h, for the isotope's tabulated quadrupole moment Q (Stone, IAEA, INDC(NDS)-0833, 2021).", "Spin–orbit coupling is left out, which can move the gradients at and beside Pt. In our tests it moved some heavy elements' by next to nothing, and Bi's in Bi₂Se₃ by over half.", "We haven't compared a gradient at Pt with measurement, so the known error doesn't cover it."], "caution": "Some of these results are doubtful; see the notes after them.", "structure": {"cell": {"a": 4.383, "c": 14.827}, "sites": [["La", "3a", 0, 0, 0], ["Pd", "3a", 0, 0, 0.208], ["Pt", "3a", 0, 0, 0.7879], ["Zn", "3a", 0, 0, 0.4945]], "relaxed_in": "r²SCAN", "starting_structure": "a calculated one from the Alexandria database"}, "values": {"sites": {"La": {"Vzz_1e21_V_per_m2": -9.66, "asymmetry": 0.0, "isotope": "139La", "quadrupole_coupling_size_MHz": 48.1, "highest_NQR_line_MHz": 10.3}, "Pd": {"Vzz_1e21_V_per_m2": 8.41, "asymmetry": 0.0, "isotope": "105Pd", "quadrupole_coupling_size_MHz": 134, "highest_NQR_line_MHz": 40.2}, "Pt": {"Vzz_1e21_V_per_m2": 19.3, "asymmetry": 0.0, "Vzz_axis": "along c"}, "Zn": {"Vzz_1e21_V_per_m2": 7.68, "asymmetry": 0.0, "isotope": "67Zn", "quadrupole_coupling_size_MHz": 22.6, "highest_NQR_line_MHz": 6.79}}}, "ground_state": {"method": "r²SCAN", "program": "our DFT code", "energy_above_hull_meV_per_atom": 30, "magnetic_order": "none"}, "notes_on_the_results": {"notes": ["By Löwdin's projections in our DFT code, Pt's d orbitals hold 9.17 electrons, and dxy + dx²−y² − (dxz + dyz)/2 − dz² is −0.03, with z along the axis of Vzz. These counts move charge from anions to cations, so they compare only between sites with like neighbours, and to about 0.03 electron. A positive imbalance makes Vzz more positive, but uneven p orbitals, which aren't counted, often outweigh it.", "The gradient at Pd and Pt is what is left of large parts that cancel. In our repeats of gradients over 0.3 × 10²¹ V/m² that passed our other checks, our DFT code's and VASP's sizes differed by over a quarter at 3 of 36 sites of Pd.", "At La, Pd and Zn, a coarser mesh of k-points may change the gradient by up to a quarter, or by 0.04 × 10²¹ V/m² where it is small."]}, "run_times": {"this_property": ["Our DFT code, r²SCAN single point with electric field gradients (4 atoms, 16,000 k-points): 90 s on 16 vCPUs (Intel Xeon).", "Our DFT code, r²SCAN single point with electric field gradients on a coarser k-mesh as a check (4 atoms, 5,400 k-points): 72 s on 4 vCPUs (Intel Xeon).", "Our DFT code, r²SCAN single point (4 atoms, 2,700 k-points): 42 s on 4 vCPUs (AMD EPYC).", "Together these used 32 vCPU-minutes."]}}